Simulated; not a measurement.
{"formula": "FePt2Be", "space_group": "P4/mmm", "property": "orbital make-up of the electronic states", "method": {"name": "r²SCAN, with Löwdin's projections of the states", "program": "our DFT code", "known_error": "In our tests on 61 crystals, our DFT code and VASP agreed within 0.05 eV on a centre and 1 point on a share nine times in ten, but another choice of orbitals often changes a share by 10 to 60% of itself, and typically moves a centre by 0.1 eV, or by 0.3 for an early metal's d and 0.7 for a metal's p."}, "notes": ["Our DFT code projects the states on free atoms' orbitals, made orthogonal by Löwdin's method, and our own script averages over energy, so counts and shares are approximate.", "A shell's centre is the mean energy of the middle 80% of its filled states, over all its element's atoms, and its marks are the means around their 10% and 90% points. Its count includes its share of the bonds, so a formally empty shell has one too.", "Energies are from the Fermi level, and states are counted down to −12 eV. A shell may have gaps between its marks, so its centre is a mean and needn't be a level. Weight in a distant band can pull a mark far out, and the centre too.", "Densities of states are of both spins, and are converged to about 5%, except beside narrow peaks and in dips. Those at the Fermi level are averaged over about 0.1 eV, so beside a steep edge they take in its tail.", "The rest of the states lies in shells that aren't named, such as most elements' outer s, or in no orbital, as between the atoms. Most metals' empty p shells aren't projected on, so their neighbours' counts and shares take in part of that weight.", "These states are calculated without spin–orbit coupling, which would split Pt 5d.", "The remaining notes are on the crystal's structure and ground state.", "r²SCAN can give a metal moments that are too large, or that the real one lacks, and can choose the wrong order."], "values": {"filled_shells": {"Fe 3d": {"electrons_per_atom": 6.5, "centre_eV": -3.38, "lower_mark_eV": -5.6, "upper_mark_eV": -0.8}, "Pt 5d": {"electrons_per_atom": 9.0, "centre_eV": -3.99, "lower_mark_eV": -6.4, "upper_mark_eV": -1.7}}, "states_at_the_fermi_level_per_eV_per_atom": 0.34, "mean_states_per_eV_per_atom_in_ranges_from_the_fermi_level": {"−1.5 to 0 eV": 0.53, "−0.3 to 0 eV": 0.38, "0 to 0.3 eV": 0.31, "0 to 1.5 eV": 0.54}, "shares_at_the_fermi_level_percent": {"Fe 3d": 47, "Pt 5d": 27, "the rest": 26}, "states_at_the_fermi_level_per_eV_per_atom_of_its_element": {"Fe 3d": 0.64, "Pt 5d": 0.18}}, "structure": {"cell": {"a": 2.749, "c": 6.684}, "sites": [["Fe", "1a", 0, 0, 0], ["Pt", "2h", 0.5, 0.5, 0.2806], ["Be", "1b", 0, 0, 0.5]], "relaxed_in": "r²SCAN", "starting_structure": "a calculated one, made by putting other elements into a structure from the Materials Project or the Crystallography Open Database and relaxing it with the learned potential PET-OMat"}, "ground_state": {"method": "r²SCAN", "program": "our DFT code", "energy_above_hull_meV_per_atom": 0, "magnetic_order": "ferromagnetic"}, "notes_on_the_results": {"notes": ["Within 1.5 eV of the Fermi level the density of states, per eV and atom and averaged over about 0.1 eV, is highest (0.97) at the lower end of that range. Within 1.5 eV of the Fermi level it is lowest (0.27) at +0.45 eV."]}, "run_times": {"this_property": ["Our DFT code, r²SCAN single point with density of states (4 atoms, 1,014 k-points, 5,760-point k-mesh for the density of states, spin-polarised): 77 s on 4 vCPUs (Intel Xeon)."]}}